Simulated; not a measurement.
{"formula": "SrCaPb", "space_group": "Pnma", "property": "relaxed structure and formation energy", "method": {"name": "r²SCAN", "program": "our DFT code", "known_error": "On alloys and other crystals with few anions or none in our tests, it missed measured formation enthalpies by 0.05 eV per atom and volumes by 1.5% on average. Its competing phases and elements may have used one too. Put on one zero, their energies agreed within 0.13 meV per atom in nine of ten, but about one magnetic run in fifty ended in another state."}, "notes": ["A learned potential took the relaxation's first steps, and DFT finished it. No distortion of lower symmetry was looked for, except any that an order of spins or orbitals brings, so the crystal may be unstable against one.", "The values with spin–orbit coupling rest on a further run, with no atom moved. All the others leave it out. In our tests on six compounds, our DFT code and VASP differed by 0.01 eV per atom on average in the coupling's effect on the formation energy.", "The hull is built from a list of measured and predicted phases of these elements, in the same method. Most of those were relaxed by a learned potential and then loosely by DFT, which in a few left the potential's cell as it was.", "Without spin–orbit coupling, which lowers free atoms of Tl, Pb, Bi and Po, the cohesive energy is too high.", "The formation energy is relative to fcc Sr (ferromagnetic in r²SCAN, unlike the real metal; the moments lower it by about 8 meV per atom), fcc Ca and fcc Pb.", "Our list of phases has no other structure of this formula, so none was compared.", "Without spin–orbit coupling, the gap in r²SCAN of a compound of Pb, Bi or Po can be far wider than the real one, as it is in PbTe and Bi₂Te₃.", "With spin–orbit coupling a gap in r²SCAN is usually too narrow, so it needn't be nearer the real one than the gap without."], "caution": "Some of these results are doubtful; see the notes after them.", "structure": {"cell": {"a": 8.515, "b": 5.21, "c": 9.663}, "sites": [["Sr", "4c", 0.0209, 0.25, 0.1819], ["Ca", "4c", 0.1487, 0.25, 0.5715], ["Pb", "4c", 0.2648, 0.25, 0.8919]], "relaxed_in": "r²SCAN", "before_relaxation": {"source": "a measured one from the Crystallography Open Database", "space_group": "Pnma", "cell": {"a": 8.509, "b": 5.189, "c": 9.74}, "sites": [["Sr", "4c", 0.0218, 0.25, 0.1801], ["Ca", "4c", 0.1492, 0.25, 0.5693], ["Pb", "4c", 0.2622, 0.25, 0.8887]]}}, "values": {"formation_energy_eV_per_atom": -0.762, "energy_above_hull_meV_per_atom": 0, "cohesive_energy_eV_per_atom": 2.99, "band_gap_eV": 0.59, "gap_is_direct": true, "least_direct_gap_eV": 0.59, "density_g_per_cm3": 5.19, "volume_Å3_per_atom": 35.72, "magnetic_order": "none", "formation_energy_with_spin_orbit_eV_per_atom": -0.777, "band_gap_with_spin_orbit_eV": 0.41, "least_direct_gap_with_spin_orbit_eV": 0.41, "dimensions_of_bonding": 3, "is_polar": false, "nearest_neighbours_Å": {"Ca–Pb": 3.22, "Sr–Pb": 3.49}, "neighbours": {"Sr": "5 Pb (1 at 3.49, 2 at 3.63 and 2 at 3.77 Å), 6 Ca at 3.81 to 4.00 Å and 4 Sr (2 at 4.39 and 2 at 4.46 Å)", "Ca": "4 Pb (2 at 3.22, 1 at 3.25 and 1 at 3.29 Å), 6 Sr at 3.81 to 4.00 Å and 2 Ca at 3.89 Å", "Pb": "4 Ca (2 at 3.22, 1 at 3.25 and 1 at 3.29 Å) and 5 Sr (1 at 3.49, 2 at 3.63 and 2 at 3.77 Å)"}, "lowest_mixture_of_other_formulas": [{"formula": "SrCa3Pb2", "space_group": "Pmc2_1", "share_of_atoms": 0.667, "formation_energy_eV_per_atom": -0.734, "structure_is_from": "Alexandria"}, {"formula": "Sr2Pb", "space_group": "Pnma", "share_of_atoms": 0.333, "formation_energy_eV_per_atom": -0.718, "structure_is_from": "the Materials Project"}], "energy_above_that_mixture_meV_per_atom": -33}, "measured": ["Measured at an unlisted temperature: a = 8.509 Å, b = 5.189 Å and c = 9.740 Å (Liu and Corbett, Journal of Solid State Chemistry 179, 830, 2006; COD 1528700). The relaxed volume is 0.3% smaller. In the measured cell, the relaxed fractional coordinates put every atom within 0.04 Å of its measured place.", "Measured: volume 35.84 Å³/atom (diffraction)."], "notes_on_the_results": {"notes": ["With a gap as narrow as this crystal's, r²SCAN can put the wrong valley lowest, as it does in Ge.", "The relaxed crystal is itself among the listed phases, one from the Materials Project, and the Materials Project or the COD lists a sample in its space group.", "No moments survive from a start with parallel spins.", "The band gap is direct, at Γ.", "Spin–orbit coupling changes the gap little, and narrows the direct gaps little on average, so the bands are taken not to be inverted by it."]}, "run_times": {"relaxation_and_ground_state": ["Our DFT code, r²SCAN single point, 2 runs (12 atoms): 12 s (24 k-points, spin-polarised) and 20 s (45 k-points) on 4 vCPUs.", "Our DFT code, r²SCAN relaxation (12 atoms, 54 k-points, 5 steps): 28 s on 4 vCPUs (Intel Xeon 6975P-C).", "Our DFT code, r²SCAN relaxation (12 atoms, 90 k-points, 2 steps): 14 s on 16 vCPUs (AMD EPYC).", "Our DFT code, r²SCAN single point with band energies, 2 runs (12 atoms, 48 k-points): 8 s (bands at 7 k-points) and 81 s (bands at 87 k-points) on 4 vCPUs.", "Our DFT code, r²SCAN single point with band energies (12 atoms, 48 k-points, bands at 4 k-points): 3 s on one H100 GPU.", "Our DFT code, r²SCAN+SOC single point with band energies, 2 runs (12 atoms, 45 k-points): 11 s (bands at 14 k-points) and 20 s (with a search for the band edges over many further k-points) on 16 vCPUs.", "Together these used 22 vCPU-minutes and 3 s of an H100."]}}